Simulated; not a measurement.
{"series": "N (between the sites) paired with another guest in Al", "what_changes": "the other guest", "about": "These values are gathered from the members' own records, and the series may have further members that aren't given here. A pair of members is compared in the methods that have both. The methods disagree on it if two put it in opposite orders, each by more than any stated margin, and it's otherwise too close to tell if one is within that margin. Signs are counted likewise. A percentage is null where the mean size is within the margin. Agreement between methods doesn't show that they're right.", "quantities": [{"quantity": "the greatest binding energy among the forms calculated, positive where the two attract, in eV", "methods_and_checks": ["Plane-wave PAW DFT in VASP 6.6.1, at 0 K and with no zero-point energy, in one periodic supercell of the ideal crystal. The learned potential PET-MAD proposed starts, and r²SCAN relaxed them. PBEsol and RPBE are single points on those structures, scaled to each one's own volume, and might themselves prefer others. r²SCAN is corrected to a denser k-mesh, on which the other two ran self-consistently. All three share r²SCAN's correction for elastic images. Against five measured pairs of substitutional metals in Cu and Ag, r²SCAN's mean error is 0.03 eV (29%), and it missed our mark on their differences, so close members may be out of order. It binds six measured pairs with interstitial guests in Nb and Ta 8 to 80% too weakly, which met our mark for two interstitials, and missed it for an interstitial with a substitutional guest. Compounds haven't been checked. In three tests in Al and Cu, a larger cell moved r²SCAN's values by 0.001 to 0.08 eV (2 to 60%)."], "members": [{"member": "B (between the sites)", "note": "r²SCAN's are 3.27 Å apart.", "r²SCAN": 0.278, "PBEsol": 0.221, "RPBE": 0.222}, {"member": "Co (in place of Al)", "note": "r²SCAN's are 4.30 Å apart. Its own record lists doubts.", "r²SCAN": 0.022, "PBEsol": 0.023, "RPBE": 0.008}, {"member": "Cu (in place of Al)", "note": "r²SCAN's are 3.38 Å apart. Its own record lists doubts.", "r²SCAN": 0.023, "PBEsol": 0.012, "RPBE": 0.006}, {"member": "F (off-centre in a vacancy of Al)", "note": "r²SCAN's are 2.69 Å apart. Its own record lists doubts.", "r²SCAN": 0.383, "PBEsol": 0.296, "RPBE": 0.298}, {"member": "H (between the sites)", "note": "r²SCAN's are 2.30 Å apart.", "r²SCAN": 0.176, "PBEsol": 0.131, "RPBE": 0.138}, {"member": "Mn (in place of Al)", "note": "r²SCAN's are 4.33 Å apart. Its own record lists doubts.", "r²SCAN": 0.057, "PBEsol": 0.067, "RPBE": 0.051}, {"member": "Mo (in place of Al)", "note": "r²SCAN's are 4.29 Å apart. Its own record lists doubts.", "r²SCAN": 0.112, "PBEsol": 0.106, "RPBE": 0.097}, {"member": "N (between the sites)", "note": "r²SCAN's are 2.84 Å apart. Its own record lists doubts.", "r²SCAN": 0.367, "PBEsol": 0.295, "RPBE": 0.29}, {"member": "O (between the sites)", "note": "r²SCAN's are 2.75 Å apart. Its own record lists doubts.", "r²SCAN": 0.374, "PBEsol": 0.302, "RPBE": 0.297}, {"member": "Ru (in place of Al)", "note": "r²SCAN's are 4.29 Å apart. Its own record lists doubts.", "r²SCAN": 0.037, "PBEsol": 0.03, "RPBE": 0.022}, {"member": "S (off-centre in a vacancy of Al)", "note": "r²SCAN's are 3.15 Å apart. Its own record lists doubts.", "r²SCAN": 0.475, "PBEsol": 0.359, "RPBE": 0.374}, {"member": "Si (in place of Al)", "note": "r²SCAN's are 3.34 Å apart.", "r²SCAN": 0.068, "PBEsol": 0.045, "RPBE": 0.045}, {"member": "Ti (in place of Al)", "note": "r²SCAN's are 4.34 Å apart. Its own record lists doubts.", "r²SCAN": 0.133, "PBEsol": 0.131, "RPBE": 0.12}, {"member": "W (in place of Al)", "note": "r²SCAN's are 4.29 Å apart. Its own record lists doubts.", "r²SCAN": 0.114, "PBEsol": 0.106, "RPBE": 0.097}], "agreement": {"margin": 0.02, "all methods": {"on_each_member's_sign": {"agree": 12, "disagree": 0, "too_close_to_tell": 2}, "on_each_pair's_order": {"agree": 79, "disagree": 0, "too_close_to_tell": 12}}, "PBEsol against r²SCAN": {"on_each_member's_sign": {"agree": 13, "disagree": 0, "too_close_to_tell": 1}, "on_each_pair's_order": {"agree": 79, "disagree": 0, "too_close_to_tell": 12}, "mean_difference": -0.0354, "mean_absolute_difference_as_percent_of_the_mean_size": 19.7, "mean_absolute_difference_in_changes_between_members_as_percent_of_their_mean_size": 25.0}, "RPBE against r²SCAN": {"on_each_member's_sign": {"agree": 12, "disagree": 0, "too_close_to_tell": 2}, "on_each_pair's_order": {"agree": 80, "disagree": 0, "too_close_to_tell": 11}, "mean_difference": -0.0396, "mean_absolute_difference_as_percent_of_the_mean_size": 21.2, "mean_absolute_difference_in_changes_between_members_as_percent_of_their_mean_size": 20.2}}}, {"quantity": "the binding energy of the closest form calculated (r²SCAN's lowest of any within 0.15 Å of the least distance), positive where the two attract, in eV", "methods_and_checks": ["Plane-wave PAW DFT in VASP 6.6.1, at 0 K and with no zero-point energy, in one periodic supercell of the ideal crystal. The learned potential PET-MAD proposed starts, and r²SCAN relaxed them. PBEsol and RPBE are single points on those structures, scaled to each one's own volume, and might themselves prefer others. r²SCAN is corrected to a denser k-mesh, on which the other two ran self-consistently. All three share r²SCAN's correction for elastic images. Against five measured pairs of substitutional metals in Cu and Ag, r²SCAN's mean error is 0.03 eV (29%), and it missed our mark on their differences, so close members may be out of order. It binds six measured pairs with interstitial guests in Nb and Ta 8 to 80% too weakly, which met our mark for two interstitials, and missed it for an interstitial with a substitutional guest. Compounds haven't been checked. In three tests in Al and Cu, a larger cell moved r²SCAN's values by 0.001 to 0.08 eV (2 to 60%)."], "members": [{"member": "B (between the sites)", "note": "r²SCAN's are 1.52 Å apart.", "r²SCAN": -0.409, "PBEsol": -0.327, "RPBE": -0.435}, {"member": "Co (in place of Al)", "note": "r²SCAN's are 1.96 Å apart. Its own record lists doubts.", "r²SCAN": -0.517, "PBEsol": -0.46, "RPBE": -0.512}, {"member": "Cu (in place of Al)", "note": "r²SCAN's are 2.00 Å apart. Its own record lists doubts.", "r²SCAN": -0.576, "PBEsol": -0.523, "RPBE": -0.564}, {"member": "F (off-centre in a vacancy of Al)", "note": "r²SCAN's are 2.46 Å apart. Its own record lists doubts.", "r²SCAN": 0.286, "PBEsol": 0.241, "RPBE": 0.23}, {"member": "H (between the sites)", "note": "r²SCAN's are 2.30 Å apart.", "r²SCAN": 0.176, "PBEsol": 0.131, "RPBE": 0.138}, {"member": "Mn (in place of Al)", "note": "r²SCAN's are 1.93 Å apart. Its own record lists doubts.", "r²SCAN": -0.398, "PBEsol": -0.382, "RPBE": -0.388}, {"member": "Mo (in place of Al)", "note": "r²SCAN's are 2.12 Å apart. Its own record lists doubts.", "r²SCAN": -0.834, "PBEsol": -0.73, "RPBE": -0.738}, {"member": "N (between the sites)", "note": "r²SCAN's are 2.55 Å apart. Its own record lists doubts.", "r²SCAN": -0.356, "PBEsol": -0.34, "RPBE": -0.334}, {"member": "O (between the sites)", "note": "r²SCAN's are 2.44 Å apart. Its own record lists doubts.", "r²SCAN": -0.095, "PBEsol": -0.107, "RPBE": -0.102}, {"member": "Ru (in place of Al)", "note": "r²SCAN's are 2.13 Å apart. Its own record lists doubts.", "r²SCAN": -0.873, "PBEsol": -0.784, "RPBE": -0.791}, {"member": "S (off-centre in a vacancy of Al)", "note": "r²SCAN's are 3.15 Å apart. Its own record lists doubts.", "r²SCAN": 0.475, "PBEsol": 0.359, "RPBE": 0.374}, {"member": "Si (in place of Al)", "note": "r²SCAN's are 1.78 Å apart.", "r²SCAN": -0.07, "PBEsol": -0.079, "RPBE": -0.106}, {"member": "Ti (in place of Al)", "note": "r²SCAN's are 1.92 Å apart. Its own record lists doubts.", "r²SCAN": -0.138, "PBEsol": -0.114, "RPBE": -0.123}, {"member": "W (in place of Al)", "note": "r²SCAN's are 2.08 Å apart. Its own record lists doubts.", "r²SCAN": -0.813, "PBEsol": -0.692, "RPBE": -0.701}], "agreement": {"margin": 0.02, "all methods": {"on_each_member's_sign": {"agree": 14, "disagree": 0}, "on_each_pair's_order": {"agree": 86, "disagree": 1, "too_close_to_tell": 4}}, "PBEsol against r²SCAN": {"on_each_member's_sign": {"agree": 14, "disagree": 0}, "on_each_pair's_order": {"agree": 88, "disagree": 0, "too_close_to_tell": 3}, "mean_difference": 0.0239, "mean_absolute_difference_as_percent_of_the_mean_size": 13.1, "mean_absolute_difference_in_changes_between_members_as_percent_of_their_mean_size": 15.5}, "RPBE against r²SCAN": {"on_each_member's_sign": {"agree": 14, "disagree": 0}, "on_each_pair's_order": {"agree": 88, "disagree": 0, "too_close_to_tell": 3}, "mean_difference": 0.00643, "mean_absolute_difference_as_percent_of_the_mean_size": 10.3, "mean_absolute_difference_in_changes_between_members_as_percent_of_their_mean_size": 13.7}}}]}